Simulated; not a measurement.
{"formula": "CaAl2(CO3)2(OH)4·4H2O", "space_group": "P-1", "property": "Bader charges", "method": {"name": "r²SCAN+rVV10, with Bader's analysis of the density", "program": "our DFT code", "known_error": "In our tests on over 100 crystals, our DFT code's and VASP's mean charges of an element differed by 0.01 e in the median, and by about 0.3 e at most, in perchlorates, where our DFT code's match a calculation with all the electrons."}, "notes": ["Sites are numbered by element in the order of the structure's list, and are given only where an element's atoms differ by 0.05 e or more.", "A Bader charge is not an oxidation state: in a salt it's usually smaller, and in an alloy it also counts how the atoms share the space.", "Our own script averages the atoms' charges, and gives any maximum of the density on a bond between two like atoms of a non-metal or metalloid to those atoms.", "The remaining notes are on the crystal's structure and ground state.", "The gap in r²SCAN+rVV10 is typically 20 to 30% too narrow, by our tests."], "structure": {"cell": {"a": 5.628, "b": 6.351, "c": 14.445, "alpha": 82.28, "beta": 84.13, "gamma": 85.4}, "sites": [["Ca", "2i", 0.1888, 0.391, 0.3956], ["Al", "2i", 0.0553, 0.3051, 0.7986], ["Al", "2i", 0.4472, 0.697, 0.2015], ["H", "2i", 0.0975, 0.9951, 0.3114], ["H", "2i", 0.0931, 0.827, 0.4492], ["H", "2i", 0.1287, 0.909, 0.6315], ["H", "2i", 0.1491, 0.2522, 0.0396], ["H", "2i", 0.1833, 0.0138, 0.1688], ["H", "2i", 0.2188, 0.391, 0.1804], ["H", "2i", 0.2637, 0.5771, 0.8634], ["H", "2i", 0.3027, -0.0046, 0.8612], ["H", "2i", 0.3161, 0.712, 0.4929], ["H", "2i", 0.3653, 0.6942, 0.7196], ["H", "2i", 0.4107, 0.2319, 0.0711], ["H", "2i", 0.4351, 0.9245, 0.7084], ["C", "2i", 0.2415, 0.7393, 0.0272], ["C", "2i", 0.3456, 0.3263, 0.62], ["O", "2i", 0.0274, 0.7258, 0.0693], ["O", "2i", 0.0448, 0.0637, 0.3692], ["O", "2i", 0.1337, 0.3494, 0.6629], ["O", "2i", 0.1428, 0.6992, 0.4912], ["O", "2i", 0.1732, 0.8873, 0.2171], ["O", "2i", 0.2068, 0.4961, 0.2255], ["O", "2i", 0.2403, 0.2299, 0.0947], ["O", "2i", 0.2834, 0.5013, 0.8078], ["O", "2i", 0.2719, 0.7647, 0.9382], ["O", "2i", 0.319, 0.1044, 0.8065], ["O", "2i", 0.3764, 0.2932, 0.5353], ["O", "2i", 0.4316, 0.8067, 0.6714], ["O", "2i", 0.4266, 0.7269, 0.0736], ["O", "2i", 0.469, 0.6594, 0.3347]], "relaxed_in": "r²SCAN+rVV10", "starting_structure": "a calculated one from the Materials Project"}, "values": {"mean_charges_e": {"Ca": 1.67, "Al": 2.6, "H": 0.64, "C": 2.38, "O": -1.38}, "charges_of_unlike_sites_e": {"O1": -1.38, "O2": -1.28, "O3": -1.38, "O4": -1.29, "O5": -1.5, "O6": -1.51, "O7": -1.26, "O8": -1.49, "O9": -1.31, "O10": -1.5, "O11": -1.31, "O12": -1.26, "O13": -1.4, "O14": -1.39}, "mean_basin_volumes_Å3": {"Ca": 11.6, "Al": 3.1, "H": 1.6, "C": 3.1, "O": 15.0}}, "ground_state": {"method": "r²SCAN+rVV10", "program": "our DFT code", "energy_above_hull_meV_per_atom": 0, "magnetic_order": "none"}, "run_times": {"this_property": ["Our DFT code, r²SCAN+rVV10 single point with Bader charges (62 atoms, 80 k-points): 45 s on 16 vCPUs (AMD EPYC)."]}}